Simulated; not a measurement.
{"material": "amorphous Al₀.₅Hf₀.₅O₁.₅N₀.₁₇ on 4H-SiC", "family": "amorphous insulators on GaN and silicon carbide", "design": {"channel": "4H-SiC", "host": "Al", "guest": "Hf", "share": 0.5, "nitrogen": 0.1}, "what": "one cell of amorphous Al₀.₅Hf₀.₅O₁.₅N₀.₁₇", "formula": "Al21Hf21N7O63", "method": "Quenched from the melt with the learned potential PET-MAD, which also gave the vibrations, and relaxed with its cell in r²SCAN (our DFT code). The gap with vibrations is from one snapshot, so its difference from the gap at rest is noisy. A gap is at Γ. It passes over one filled level for every 20 anions, and up to as many empty ones that are spread over fewer than ten atoms. The optical permittivity is from r²SCAN in VASP.", "check_against_measurements": {"summary": "Barriers for holes were compared with 18 photoemission values from three groups, mostly of simple oxides on GaN. A change of insulator within one group's values was 0.63 eV off, against 1.03 eV for predicting no change, but among the metal oxides alone it was hardly better than predicting no change. Barriers for electrons failed the same check (1.6 eV off, no better than no change), and oxynitrides, the interface's own dipole and the other properties are unchecked.", "properties": {"barrier for holes": {"bar": "missed, with an error in a change of 0.63 eV, where 0.5 was allowed and predicting no change gives 1.03", "least_change_taken_as_resolved": "0.65 eV"}}, "failed": {"barrier for electrons": "an error in a change of 1.63 eV, against a bar of 0.50 and 1.60 for predicting no change"}}, "known_limit": "Against 12 measured cases on GaN and SiC, ten of this method's conduction edges were within about 0.8 eV, as often high as low. MgO's was about 3 eV too low, and that of an oxide of Al and Ti 1.5 eV too high. So a change in the barrier for electrons between insulators was no better than predicting none.", "caveats": ["By our own rule, a cell is partly crystallised if its cations' strongest Bragg peak is over half a perfect crystal's. Glassy ones have 0.15 to 0.4 of it, and some lie between.", "The hybrid's gaps of these glasses can miss those of real films by about 2 eV either way. Silica's is 9.9 eV against a measured 8.9 (Afanas'ev and Stesmans, 2000), and MgO's barriers on GaN are 2.3 eV for holes and 0.1 for electrons, against a measured 1.2 and 2.8 (Supardan and colleagues, 2019)."], "quench_ps": 14.1, "partly_crystallised": false, "density_g_cm3": 6.655, "optical_permittivity_zz": 3.746, "gap_ev": {"r2scan": 3.97, "hse06": 4.859, "dielectric_dependent_pbe0": 5.748, "dielectric_dependent_pbe0_with_vibrations": 5.474}, "cations": {"Al": {"anions_around": 4.333, "median_bond_angstrom": 1.799}, "Hf": {"anions_around": 6.524, "median_bond_angstrom": 2.115}}, "largest_force_left_ev_angstrom": 0.036, "structure_from_learned_potential": {"lattice_angstrom": [[11.068, 0.0, 0.0], [0.0, 11.068, 0.0], [0.0, 0.0, 11.068]], "sites_fractional": [["Hf", 0.8093, 0.5949, 0.4735], ["Al", 0.0141, 0.1007, 0.2], ["O", 0.6594, 0.106, 0.2327], ["Hf", 0.678, 0.9194, 0.6339], ["N", 0.0553, 0.7823, 0.837], ["O", 0.9257, 0.4577, 0.4651], ["Hf", 0.297, 0.4955, 0.6246], ["Hf", 0.8882, 0.264, 0.9895], ["Hf", 0.6368, 0.7583, 0.9097], ["O", 0.3795, 0.1938, 0.6349], ["Al", 0.3685, 0.4213, 0.3228], ["O", 0.994, 0.1407, 0.5956], ["O", 0.5241, 0.4466, 0.2945], ["O", 0.6559, 0.5584, 0.5821], ["O", 0.1219, 0.7818, 0.5887], ["O", 0.4194, 0.0809, 0.8494], ["O", 0.785, 0.6774, 0.8652], ["O", 0.5337, 0.2043, 0.4055], ["O", 0.4168, 0.0079, 0.4578], ["Hf", 0.3093, 0.7733, 0.5898], ["O", 0.7623, 0.7946, 0.5067], ["O", 0.0462, 0.8344, 0.0669], ["O", 0.4546, 0.4192, 0.7022], ["Hf", 0.3546, 0.2629, 0.819], ["O", 0.5702, 0.9852, 0.0241], ["Hf", 0.6425, 0.2894, 0.2378], ["N", 0.0166, 0.4455, 0.233], ["O", 0.0372, 0.1802, 0.0655], ["O", 0.5259, 0.8059, 0.5906], ["Hf", 0.0548, 0.6635, 0.9727], ["O", 0.3869, 0.8224, 0.9329], ["Al", 0.6782, 0.8441, 0.3775], ["Hf", 0.2834, 0.9677, 0.3328], ["Al", 0.0801, 0.4091, 0.8289], ["O", 0.3115, 0.3184, 0.213], ["O", 0.9009, 0.9981, 0.1754], ["Al", 0.5497, 0.6648, 0.5258], ["Hf", 0.9111, 0.3304, 0.3374], ["O", 0.924, 0.6576, 0.1138], ["Al", 0.6148, 0.434, 0.675], ["Al", 0.8391, 0.5302, 0.8516], ["Hf", 0.7256, 0.9614, 0.1348], ["O", 0.2177, 0.9873, 0.9591], ["O", 0.617, 0.3095, 0.5814], ["O", 0.789, 0.8926, 0.9778], ["O", 0.5241, 0.2622, 0.1098], ["Al", 0.3255, 0.0571, 0.58], ["O", 0.9683, 0.293, 0.8158], ["N", 0.5137, 0.6187, 0.883], ["Hf", 0.5987, 0.5996, 0.2153], ["Al", 0.3825, 0.1938, 0.1321], ["O", 0.0143, 0.1787, 0.3391], ["O", 0.2642, 0.5357, 0.2737], ["O", 0.2877, 0.84, 0.1706], ["Al", 0.074, 0.6692, 0.7113], ["Al", 0.532, 0.0524, 0.3364], ["O", 0.6194, 0.7574, 0.0918], ["Al", 0.3517, 0.6642, 0.8838], ["Hf", 0.2437, 0.4336, 0.0788], ["N", 0.0048, 0.5511, 0.8178], ["Al", 0.1471, 0.1317, 0.9493], ["O", 0.706, 0.4459, 0.805], ["O", 0.754, 0.158, 0.9518], ["O", 0.3564, 0.3803, 0.4737], ["N", 0.8585, 0.9169, 0.687], ["O", 0.9363, 0.6907, 0.3799], ["O", 0.1573, 0.5335, 0.52], ["O", 0.3129, 0.9354, 0.6875], ["Hf", 0.962, 0.8122, 0.2335], ["O", 0.7724, 0.5163, 0.2799], ["Hf", 0.9449, 0.8274, 0.5525], ["Al", 0.3322, 0.9499, 0.8496], ["N", 0.3995, 0.0499, 0.215], ["O", 0.7622, 0.251, 0.404], ["O", 0.6646, 0.0034, 0.4563], ["O", 0.3717, 0.4172, 0.9524], ["O", 0.4364, 0.6824, 0.2008], ["Al", 0.6729, 0.1709, 0.5125], ["O", 0.185, 0.1661, 0.7947], ["Al", 0.288, 0.7004, 0.2644], ["Al", 0.0412, 0.0781, 0.4635], ["O", 0.4016, 0.617, 0.5261], ["Al", 0.881, 0.5072, 0.1507], ["N", 0.2684, 0.6526, 0.7328], ["Al", 0.0301, 0.1616, 0.7426], ["O", 0.234, 0.6162, 0.0013], ["O", 0.8203, 0.2942, 0.1701], ["O", 0.5657, 0.8991, 0.2744], ["O", 0.7807, 0.8287, 0.2562], ["Hf", 0.6046, 0.0944, 0.8626], ["O", 0.6371, 0.4815, 0.0845], ["O", 0.1053, 0.3956, 0.9853], ["Hf", 0.5543, 0.4455, 0.9327], ["O", 0.2805, 0.2155, 0.0044], ["O", 0.9877, 0.9351, 0.4084], ["O", 0.2165, 0.3864, 0.7503], ["O", 0.305, 0.7959, 0.3999], ["Hf", 0.4644, 0.8673, 0.1198], ["O", 0.9991, 0.0668, 0.8696], ["O", 0.5395, 0.268, 0.8573], ["Al", 0.1766, 0.9124, 0.0879], ["O", 0.6109, 0.9074, 0.8024], ["O", 0.1987, 0.0558, 0.4777], ["Al", 0.465, 0.2845, 0.5344], ["O", 0.1402, 0.0072, 0.2131], ["O", 0.124, 0.7153, 0.2688], ["O", 0.8607, 0.4486, 0.9958], ["Hf", 0.9228, 0.9028, 0.8561], ["O", 0.6566, 0.0989, 0.67], ["O", 0.923, 0.6538, 0.6117], ["Hf", 0.0773, 0.5619, 0.3619], ["O", 0.6239, 0.6825, 0.3833]]}, "structure_after_r2scan": {"lattice_angstrom": [[11.195, 0.094, 0.033], [0.094, 11.223, -0.092], [0.033, -0.092, 10.767]], "sites_fractional": [["Hf", 0.8011, 0.6013, 0.4611], ["Al", 0.0154, 0.1002, 0.1959], ["O", 0.6604, 0.108, 0.2313], ["Hf", 0.6783, 0.9216, 0.6316], ["N", 0.0449, 0.7637, 0.8163], ["O", 0.9168, 0.4631, 0.467], ["Hf", 0.3048, 0.5017, 0.64], ["Hf", 0.8816, 0.2612, 0.9937], ["Hf", 0.6423, 0.7594, 0.91], ["O", 0.3783, 0.1955, 0.6379], ["Al", 0.3716, 0.4281, 0.3304], ["O", 0.9839, 0.1404, 0.595], ["O", 0.5244, 0.4495, 0.3007], ["O", 0.6504, 0.5591, 0.5727], ["O", 0.1203, 0.7738, 0.5783], ["O", 0.4201, 0.0795, 0.8537], ["O", 0.7777, 0.666, 0.858], ["O", 0.5309, 0.2071, 0.3992], ["O", 0.4144, 0.0162, 0.4579], ["Hf", 0.3003, 0.7734, 0.594], ["O", 0.7654, 0.7991, 0.5012], ["O", 0.052, 0.8298, 0.0547], ["O", 0.4613, 0.4358, 0.717], ["Hf", 0.3525, 0.2594, 0.8285], ["O", 0.5754, 0.9779, 0.0238], ["Hf", 0.6364, 0.2907, 0.2341], ["N", 0.02, 0.4487, 0.2417], ["O", 0.0373, 0.1868, 0.0642], ["O", 0.5339, 0.8072, 0.5821], ["Hf", 0.063, 0.6536, 0.9582], ["O", 0.3944, 0.8265, 0.9356], ["Al", 0.6767, 0.8443, 0.3739], ["Hf", 0.2835, 0.9701, 0.3327], ["Al", 0.0809, 0.4033, 0.8298], ["O", 0.313, 0.3252, 0.219], ["O", 0.9066, 0.9998, 0.1622], ["Al", 0.543, 0.6656, 0.5169], ["Hf", 0.9103, 0.3292, 0.3419], ["O", 0.9347, 0.6554, 0.1025], ["Al", 0.6153, 0.4379, 0.6683], ["Al", 0.8375, 0.5225, 0.8486], ["Hf", 0.7307, 0.9675, 0.1322], ["O", 0.2193, 0.9848, 0.9561], ["O", 0.6069, 0.3072, 0.5838], ["O", 0.7909, 0.8809, 0.9748], ["O", 0.5184, 0.2518, 0.1106], ["Al", 0.3219, 0.0603, 0.5843], ["O", 0.9756, 0.2854, 0.8254], ["N", 0.5196, 0.6183, 0.9042], ["Hf", 0.5976, 0.5968, 0.2036], ["Al", 0.3763, 0.1955, 0.1361], ["O", 0.0129, 0.1778, 0.3393], ["O", 0.2649, 0.541, 0.2847], ["O", 0.2901, 0.8412, 0.1704], ["Al", 0.056, 0.643, 0.6832], ["Al", 0.531, 0.0547, 0.3346], ["O", 0.6245, 0.7542, 0.0974], ["Al", 0.3625, 0.6696, 0.8949], ["Hf", 0.2448, 0.4478, 0.0891], ["N", 0.9984, 0.5375, 0.8038], ["Al", 0.1466, 0.1271, 0.9478], ["O", 0.7068, 0.4395, 0.8008], ["O", 0.7529, 0.1503, 0.9589], ["O", 0.3542, 0.3835, 0.4828], ["N", 0.8564, 0.9185, 0.6908], ["O", 0.936, 0.6906, 0.371], ["O", 0.1426, 0.5442, 0.5545], ["O", 0.3113, 0.9361, 0.6875], ["Hf", 0.9648, 0.8107, 0.227], ["O", 0.7748, 0.5302, 0.2695], ["Hf", 0.9439, 0.8286, 0.5538], ["Al", 0.3388, 0.9501, 0.8508], ["N", 0.3982, 0.0496, 0.212], ["O", 0.7613, 0.2558, 0.409], ["O", 0.6627, 0.0096, 0.4557], ["O", 0.3729, 0.4137, 0.9642], ["O", 0.4358, 0.6808, 0.2001], ["Al", 0.6729, 0.1722, 0.5144], ["O", 0.1846, 0.1631, 0.7897], ["Al", 0.2882, 0.7038, 0.2646], ["Al", 0.0388, 0.0759, 0.4626], ["O", 0.3961, 0.6187, 0.5196], ["Al", 0.8919, 0.512, 0.1495], ["N", 0.2883, 0.6586, 0.7414], ["Al", 0.0302, 0.1553, 0.7432], ["O", 0.2438, 0.625, 0.0092], ["O", 0.8214, 0.293, 0.1752], ["O", 0.5654, 0.9023, 0.2764], ["O", 0.7862, 0.8394, 0.2552], ["Hf", 0.6028, 0.0938, 0.8641], ["O", 0.6326, 0.4553, 0.0899], ["O", 0.1073, 0.4276, 0.9895], ["Hf", 0.5513, 0.4421, 0.9283], ["O", 0.2741, 0.213, 0.0058], ["O", 0.9882, 0.9347, 0.4069], ["O", 0.2229, 0.3857, 0.7584], ["O", 0.3072, 0.8022, 0.4], ["Hf", 0.4672, 0.8675, 0.1214], ["O", 0.0062, 0.0579, 0.8692], ["O", 0.5354, 0.2639, 0.8553], ["Al", 0.1787, 0.907, 0.084], ["O", 0.6089, 0.907, 0.8007], ["O", 0.1948, 0.0567, 0.482], ["Al", 0.4603, 0.28, 0.5321], ["O", 0.1398, 0.006, 0.2097], ["O", 0.1255, 0.7147, 0.2694], ["O", 0.8599, 0.4448, 0.9968], ["Hf", 0.9299, 0.8966, 0.859], ["O", 0.6581, 0.1007, 0.6741], ["O", 0.9137, 0.657, 0.6022], ["Hf", 0.0764, 0.5664, 0.3727], ["O", 0.6256, 0.6848, 0.3748]]}, "run_times": ["r²SCAN and HSE06 on the channel's crystal in our DFT code (8 atoms): 8 s on 16 vCPUs (Intel Xeon).", "melt, quench and vibrations of the glass with PET-MAD, 6 runs (112 atoms): 1,191 to 1,265 s each on 4 vCPUs (Intel Xeon).", "r²SCAN relaxation of the glass in our DFT code, 6 runs (112 atoms): 150 to 450 s each on 16 vCPUs (AMD EPYC).", "levels of the glass in our DFT code, once with HSE06 and twice with dielectric-dependent PBE0, 6 runs (112 atoms): 351 to 1,227 s each on 16 vCPUs (AMD EPYC, Intel Xeon).", "melt and quench of the insulator on the channel with PET-MAD, 10 runs (286 atoms): 765 to 1,638 s each on 16 vCPUs (AMD EPYC, Intel Xeon).", "r²SCAN relaxation of the stack in our DFT code, 10 runs (382 atoms): 304 to 723 s each on 16 vCPUs (Intel Xeon)."]}